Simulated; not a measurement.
{"step": "ScBr3* → ScBr2* + Br*", "face": "ScSi(010)", "about": "Part of a network of reactions for the thermal atomic layer deposition of ScSi on itself. The slab was cut from the crystal at rev-vdW-DF2's lattice (a = 3.975, b = 9.870, c = 3.658 Å), and is 7.6 Å thick, with its lowest 50% of atoms held and Sc and Si outermost. In rev-vdW-DF2 it had the lowest surface energy of 26 endings of 9 low-index faces that aren't polar, each in its smallest cell, at chemical potentials midway between those of the film's equilibria with its two neighbouring solids. In rev-vdW-DF2's tests of this slab with Cl, CO and an adatom, a finer k-mesh than the energies' moved an energy of adsorption by up to 0.01 eV (0.6%), a wider cell (where the site was the same) by 0.007 eV (0.3%), and more held layers by 0.02 eV (1.1%), where the percentages are of those energies' mean size. Its low work function can bring the program's warning of density in the vacuum, but 7.5 Å more vacuum moved the energies of HN(CH₃)₂, CH₃ and Br by at most 0.001 eV (0.1% of their binding).", "method": "Plane-wave PAW DFT in our DFT code. rev-vdW-DF2 made the structures and vibrations, from starts that learned potentials proposed, and r²SCAN+rVV10, optB88-vdW and RPBE are single points on those structures. optB88-vdW is close kin to rev-vdW-DF2, so their agreement shows little, and RPBE has no dispersion, so it binds large fragments too weakly. A star marks what is adsorbed. Each fragment is alone in its cell on a clean face, where a film that grows is crowded and rough. Energies are electronic, with no zero-point energy unless they say so. The slab is Sc32Si32, with its lowest 32 atoms held, in a cell of 1.16 nm² by 22.5 Å, with a dipole correction. Its k-mesh is 2×2 shifted for structures and 3×3 for energies, which are extrapolated from a Gaussian smearing of 0.2 eV. Each energy had a search for lower electronic states. rev-vdW-DF2's also tested for a magnet, and the other methods have spin only where it found one. Wavenumbers are with the slab held still, so by the reduced mass the stretch of a bond to one of its atoms is too low, by up to about half where that atom is much the lighter. Reactants and products are each at their lowest found, and apart, from runs that aren't among those timed here. For a metal complex that any cycle doses, a whole silane, H2, O2, O3 and N2O, that is only among the forms in which it lands from the gas. Free molecules and solids were relaxed in rev-vdW-DF2 too, in cells and meshes of their own, and each method has one cutoff for them and the slab. Atoms count as bonded within 1.22 times the sum of their covalent radii plus 0.1 Å, and hollows of different stacking aren't told apart.", "search": "The learned potential PET-MAD began 18 scans and 40 guesses with the bonds half made, and refined the lowest, which it also tried at 24 other places. Another learned potential climbed from 32 copies of the lowest tops. DFT tried 2 of the lowest paths, and a lower one may exist. Moves between sites and conformers are taken to be faster than the step. One calculator jumped between all these structures, which is the likely cause of any warning on its trajectory's energy.", "known_errors": ["Against 15 barriers of small molecules on Ru, Rh, Ir and NiAl, derived from measurements (three are those of functionals that match molecular beams, one of them RPBE), the mean absolute error was 0.41 eV (46% of the mean size) in rev-vdW-DF2, 0.50 (55%) in r²SCAN+rVV10, 0.35 (39%) in optB88-vdW and 0.16 (18%) in RPBE. On average rev-vdW-DF2 put the 7 from the gas 0.56 eV (77%) too low, the 5 splittings on the surface 0.29 eV (31%) too low and the 3 recombinations 0.28 eV (22%) too high. In rev-vdW-DF2, 29 differences between them of over 0.2 eV (0.87 on average) were 58% off, and 86% had the right sign. So rev-vdW-DF2 missed our pass mark (0.2 eV and 25%, with differences under 50% off and 85% right in sign). RPBE met it. Trends between faces are barely tested. No measured case had a halogen, a precursor or a large ligand, or was on Mo or a silicide.", "In all 26 whole reactions that were checked against tabulated enthalpies (of metal halides, carbonyls and RuO₄), all four methods put the way from the gaseous precursor to the film too far uphill, by a mean 1.6 to 1.9 eV a molecule (47% to 57% of the mean size). Their spread doesn't show this error, and how it's shared among the steps is unknown.", "A random 162 steps were searched again on PET-MAD alone, about three times as hard and from another seed. In rev-vdW-DF2 its top was over 0.1 eV lower (about 14% of a typical barrier) in 24, and that much higher in 11. Only 10 of the lower ones were converged saddles that lead to the products, and those were at most 0.5 eV lower.", "As a test of the program alone, VASP made r²SCAN+rVV10 single points on the same structures for 1099 steps of smaller fragments without spin. Its barriers differed from our DFT code's by a mean 0.004 eV (0.6% of their mean size), and by at most 0.03."], "outcome": "The top is a saddle that was converged on DFT's forces, with a negative curvature along its mode. DFT relaxations from its two sides gave the structures before and after it. Those could stop at 0.05 eV/Å, so either may be a shelf and no true minimum.", "top_above_the_reactants_eV": {"rev-vdW-DF2": 0.7, "r²SCAN+rVV10": 0.64, "optB88-vdW": 0.66, "RPBE": 0.61, "range": "0.09 eV, 14% of their mean size (0.06 eV without RPBE)"}, "top_above_the_free_molecule_eV": {"rev-vdW-DF2": -3.35, "r²SCAN+rVV10": -3.63, "optB88-vdW": -3.51, "RPBE": -2.23, "range": "1.40 eV, 44% of their mean size (0.28 eV without RPBE)", "signs": "agree"}, "reaction_energy_eV": {"rev-vdW-DF2": 0.56, "r²SCAN+rVV10": 0.43, "optB88-vdW": 0.53, "RPBE": 0.36, "range": "0.20 eV, 43% of their mean size (0.13 eV without RPBE)", "signs": "agree"}, "rates": {"about": "By transition-state theory, at kT/h over the highest in free energy of the top and the two sides, with no tunnelling, diffusion or count of equivalent paths. Where two fragments meet, a constant is per site, and is to be multiplied by both coverages. The adsorbate's atoms vibrate harmonically on a rigid slab, with imaginary modes and those under 50 cm⁻¹ raised to that, which understates the entropy of what is loosely bound.", "°C": [200, 300, 400], "forward": {"rev-vdW-DF2_zero_point_change_to_the_top_eV": -0.01, "rev-vdW-DF2_prefactor_over_the_top_at_300_°C_per_s": "4.9e+12", "log10_rate_constant_per_s": {"rev-vdW-DF2": [5.4, 6.7, 7.6], "r²SCAN+rVV10": [6.0, 7.2, 8.0], "optB88-vdW": [5.8, 7.0, 7.9], "RPBE": [6.4, 7.5, 8.3], "range": [1.0, 0.8, 0.7], "range_without_RPBE": [0.6, 0.5, 0.4]}}, "backward": {"rev-vdW-DF2_zero_point_change_to_the_top_eV": 0.0, "rev-vdW-DF2_prefactor_over_the_top_at_300_°C_per_s": "1.4e+12", "log10_rate_constant_per_s": {"rev-vdW-DF2": [10.7, 11.0, 11.2], "r²SCAN+rVV10": [9.9, 10.3, 10.6], "optB88-vdW": [10.8, 11.0, 11.2], "RPBE": [9.6, 10.0, 10.3], "range": [1.2, 1.0, 0.9], "range_without_RPBE": [0.9, 0.7, 0.6]}}, "from_the_gas": {"about": "Of an ideal gas that is trapped at every collision, and then either leaves or takes this step, on 15 sites a nm².", "collisions_per_site_and_s_at_10_Pa": [4800.0, 4300.0, 4000.0], "log10_chance_per_collision": {"rev-vdW-DF2": [0.0, 0.0, 0.0], "r²SCAN+rVV10": [0.0, 0.0, 0.0], "optB88-vdW": [0.0, 0.0, 0.0], "RPBE": [0.0, 0.0, 0.0], "range": [0.0, 0.0, 0.0], "range_without_RPBE": [0.0, 0.0, 0.0]}}}, "in_rev-vdW-DF2": {"apart": {"ScBr3*": "Sc to 4 Sc and 1 Si; Br to 1 Sc (×2); Br to 2 Sc", "ScBr2*": "Sc to 4 Sc and 1 Si; Br to 1 Sc (×2)", "Br*": "Br to 2 Sc"}, "along_the_path": {"before": {"eV_against_the_top_on_the_structures_mesh": -0.65, "parting_Sc1–Br3_Å": 2.59, "bonded": "Sc to 3 Sc and 1 Si; Br to 1 Sc (×3)"}, "top": {"eV_against_the_top_on_the_structures_mesh": 0.0, "parting_Sc1–Br3_Å": 3.67, "bonded": "Sc to 4 Sc and 1 Si; Br to 1 Sc (×2); Br to 2 Sc"}, "after": {"eV_against_the_top_on_the_structures_mesh": -0.03, "parting_Sc1–Br3_Å": 4.27, "bonded": "Sc to 4 Sc and 1 Si; Br to 1 Sc (×2); Br to 2 Sc"}}, "at_the_top": {"bonds_to_the_slab_Å": {"Sc1–Si(s)": [2.6], "Sc1–Sc(s)": [3.31, 3.35, 3.43, 3.54], "Br2–Sc(s)": [2.71], "Br3–Sc(s)": [2.7, 2.99], "Br4–Sc(s)": [2.73]}, "own_bonds_Å": {"Sc1–Br2": 2.61, "Sc1–Br4": 2.6}, "bader_charge_e": -0.96, "bader_charges_e": {"Sc1": 1.26, "Br2": -0.73, "Br3": -0.75, "Br4": -0.74}, "work_function_eV": {"clean": 2.93, "with_it": 3.85}, "d_band_centre_of_the_bonded_atoms_when_clean_eV": 1.38, "moment_of_the_cell_μB": 1.33, "largest_move_of_a_slab_atom_Å": 0.21, "wavenumbers_cm-1": "67i 9i 32 36 52 61 100 108 131 137 225 275", "structure_Å": "Sc1 0.00 0.00 2.16; Br2 -2.52 0.17 2.82; Br3 -0.77 -3.58 2.39; Br4 2.51 0.13 2.86; Si(s) 0.07 0.15 -0.43; Sc(s) -2.64 0.20 0.11; Sc(s) -0.12 2.83 0.06; Sc(s) 2.76 0.17 0.14; Sc(s) 0.26 -2.58 0.11; Sc(s) -2.08 -5.09 0.16"}}, "run_times": ["a search for a fragment's poses with the learned potential PET-MAD (68 atoms): 684 s on 16 vCPUs (Intel Xeon).", "a search for a step's saddles with the learned potential PET-MAD (68 atoms): 527 s on 16 vCPUs (Intel Xeon).", "rev-vdW-DF2 search for a saddle and its ends in our DFT code, with the learned potential PET-MAD choosing the steps (68 atoms): 959 s on 16 vCPUs (Intel Xeon).", "rev-vdW-DF2 relaxation of a slab in our DFT code (64 atoms): 66 s on 16 vCPUs (Intel Xeon).", "rev-vdW-DF2 single point on a slab in our DFT code, with a search for lower electronic states, 3 runs (64 to 68 atoms): 38 to 275 s each on 16 vCPUs (AMD EPYC, Intel Xeon).", "r²SCAN+rVV10 single point on a slab in our DFT code, with a search for lower electronic states, 2 runs (64 to 68 atoms): 267 to 441 s each on 16 vCPUs (Intel Xeon).", "optB88-vdW single point on a slab in our DFT code, with a search for lower electronic states, 2 runs (64 to 68 atoms): 47 to 235 s each on 16 vCPUs (AMD EPYC, Intel Xeon).", "RPBE single point on a slab in our DFT code, with a search for lower electronic states, 2 runs (64 to 68 atoms): 60 to 154 s each on 16 vCPUs (AMD EPYC, Intel Xeon).", "searches for saddles and their ends with a learned potential, and not DFT (68 atoms): 17 s on one shared H100.", "rev-vdW-DF2 force constants of an adsorbate by finite differences in our DFT code (68 atoms): 1,124 s on 16 vCPUs (Intel Xeon)."]}